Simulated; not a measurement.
{"formula": "SrPd3CuB", "space_group": "P6/mmm", "property": "orbital make-up of the electronic states", "method": {"name": "r²SCAN, with Löwdin's projections of the states", "program": "our DFT code", "known_error": "In our tests on 61 crystals, our DFT code and VASP agreed within 0.05 eV on a centre and 1 point on a share nine times in ten, but another choice of orbitals often changes a share by 10 to 60% of itself, and typically moves a centre by 0.1 eV, or by 0.3 for an early metal's d and 0.7 for a metal's p."}, "notes": ["Our DFT code projects the states on free atoms' orbitals, made orthogonal by Löwdin's method, and our own script averages over energy, so counts and shares are approximate.", "A shell's centre is the mean energy of the middle 80% of its filled states, over all its element's atoms, and its marks are the means around their 10% and 90% points. Its count includes its share of the bonds, so a formally empty shell has one too.", "Energies are from the Fermi level, and states are counted down to −12 eV, or −17 for B 2p. A shell may have gaps between its marks, so its centre is a mean and needn't be a level. Weight in a distant band can pull a mark far out, and the centre too.", "Densities of states are of both spins, and are converged to about 5%, except beside narrow peaks and in dips. Those at the Fermi level are averaged over about 0.1 eV, so beside a steep edge they take in its tail.", "The rest of the states lies in shells that aren't named, such as most elements' outer s, or in no orbital, as between the atoms. Most metals' empty p shells aren't projected on, so their neighbours' counts and shares take in part of that weight.", "The empty d shell of Sr is projected on for the shares, and not for the counts.", "The d shell of Sr is wide enough to take in part of the neighbours' states, so its weight at the Fermi level can be too high."], "structure": {"cell": {"a": 5.558, "c": 7.2}, "sites": [["Sr", "1a", 0, 0, 0], ["Sr", "1b", 0, 0, 0.5], ["Pd", "6i", 0.5, 0, 0.2956], ["Cu", "2c", "1/3", "2/3", 0], ["B", "2d", "1/3", "2/3", 0.5]], "relaxed_in": "r²SCAN", "starting_structure": "a calculated one, made by putting other elements into a structure from the Materials Project or the Crystallography Open Database and relaxing it with the learned potential PET-OMat"}, "values": {"filled_shells": {"Pd 4d": {"electrons_per_atom": 9.3, "centre_eV": -3.58, "lower_mark_eV": -5.6, "upper_mark_eV": -1.9}, "Cu 3d": {"electrons_per_atom": 9.8, "centre_eV": -2.35, "lower_mark_eV": -3.6, "upper_mark_eV": -1.6}, "B 2p": {"electrons_per_atom": 2.4, "centre_eV": -4.46, "lower_mark_eV": -6.3, "upper_mark_eV": -0.8}}, "states_at_the_fermi_level_per_eV_per_atom": 0.23, "mean_states_per_eV_per_atom_in_ranges_from_the_fermi_level": {"−1.5 to 0 eV": 0.39, "−0.3 to 0 eV": 0.24, "0 to 0.3 eV": 0.26, "0 to 1.5 eV": 0.33}, "shares_at_the_fermi_level_percent": {"Pd 4d": 27, "B 2p": 21, "Sr 4d": 14, "Cu 3d": 6, "the rest": 32}, "states_at_the_fermi_level_per_eV_per_atom_of_its_element": {"Sr 4d": 0.19, "Pd 4d": 0.13, "Cu 3d": 0.076, "B 2p": 0.3}}, "ground_state": {"method": "r²SCAN", "program": "our DFT code", "energy_above_hull_meV_per_atom": 0, "magnetic_order": "none"}, "notes_on_the_results": {"notes": ["Within 1.5 eV of the Fermi level the density of states, per eV and atom and averaged over about 0.1 eV, is highest (1.09) at the lower end of that range. Within 1.5 eV of the Fermi level it is lowest (0.20) at +0.75 eV."]}, "run_times": {"this_property": ["Our DFT code, r²SCAN single point with density of states, 2 runs (12 atoms, 320 k-points, 1,764-point k-mesh for the density of states): 18 to 20 s each on 16 vCPUs (AMD EPYC).", "Of these, the runs added for the analysis of the shells (methods run: r²SCAN) used 5.3 vCPU-minutes.", "Of these, the runs added for the analysis of the Fermi level (methods run: r²SCAN) used 4.8 vCPU-minutes.", "A calculation may also rest on runs that weren't added for it."]}}